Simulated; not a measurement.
{"material": "amorphous Si₀.₆Ho₀.₄O₁.₈ on 4H-SiC", "family": "amorphous insulators on GaN and silicon carbide", "design": {"channel": "4H-SiC", "host": "Si", "guest": "Ho", "share": 0.4, "nitrogen": 0}, "what": "one periodic stack of amorphous Si₀.₆Ho₀.₄O₁.₈ and 4H-SiC(0001), with two interfaces", "formula": "Ho14C120H24O75Si141", "method": "Quenched from the melt with the learned potential PET-MAD, and partly relaxed in r²SCAN (our DFT code) with the channel's inner planes held. The barriers use this stack's line-up, HSE06 edges for the channel, and dielectric-dependent PBE0 edges for the vibrating glass. The channel is two mirrored halves, whose backs are capped with hydrogen and face each other across a gap.", "check_against_measurements": {"summary": "Barriers for holes were compared with 18 photoemission values from three groups, mostly of simple oxides on GaN. A change of insulator within one group's values was 0.63 eV off, against 1.03 eV for predicting no change, but among the metal oxides alone it was hardly better than predicting no change. Barriers for electrons failed the same check (1.6 eV off, no better than no change), and oxynitrides, the interface's own dipole and the other properties are unchecked.", "properties": {"barrier for holes": {"bar": "missed, with an error in a change of 0.63 eV, where 0.5 was allowed and predicting no change gives 1.03", "least_change_taken_as_resolved": "0.65 eV"}}, "failed": {"barrier for electrons": "an error in a change of 1.63 eV, against a bar of 0.50 and 1.60 for predicting no change"}}, "known_limit": "Against 12 measured cases on GaN and SiC, ten of this method's conduction edges were within about 0.8 eV, as often high as low. MgO's was about 3 eV too low, and that of an oxide of Al and Ti 1.5 eV too high. So a change in the barrier for electrons between insulators was no better than predicting none. Where our DFT code holds a lanthanide's 4f shell in the core, it uses pslibrary's PAW files with an added f projector. That projector was set by agreement with VASP, so a repeat in VASP isn't wholly independent.", "caveats": ["The learned potential treated Ho as Y. DFT has Ho with its 4f shell in the core, so the edges leave out any 4f levels.", "By our own rule, a cell is partly crystallised if its cations' strongest Bragg peak is over half a perfect crystal's. Glassy ones have 0.15 to 0.4 of it, and some lie between.", "The hybrid's gaps of these glasses can miss those of real films by about 2 eV either way. Silica's is 9.9 eV against a measured 8.9 (Afanas'ev and Stesmans, 2000), and MgO's barriers on GaN are 2.3 eV for holes and 0.1 for electrons, against a measured 1.2 and 2.8 (Supardan and colleagues, 2019)."], "against_photoemission": "This very pair wasn't compared. In the check's SiO₂ on 4H-SiC, the insulator's conduction edge over the channel's valence edge is 0.13 eV above one group's measured value, and the barrier for holes is 0.88 eV above one group's measured value. This design may miss by another amount.", "quench_ps": 13.8, "partly_crystallised": false, "strongest_bragg_peak_of_the_cations": 0.246, "barriers_ev": {"electrons": 1.956, "holes": 2.62}, "r2scan_gap_at_one_k_point_ev": 2.618, "largest_force_left_ev_angstrom": 0.053, "structure_from_learned_potential": {"lattice_angstrom": [[9.228, 5.328, 0.0], [-9.228, 5.328, 0.0], [0.0, 0.0, 45.969]], "sites_fractional": [["Si", 0.9986, 0.5018, 0.5941], ["Si", 0.1693, 0.8399, 0.597], ["Si", 0.9967, 0.005, 0.5966], ["Si", 0.1619, 0.3316, 0.596], ["Si", 0.3324, 0.6693, 0.595], ["Si", 0.332, 0.1703, 0.5976], ["Si", 0.4995, 0.4977, 0.5998], ["Si", 0.6649, 0.8319, 0.594], ["Si", 0.502, 0.9998, 0.5953], ["Si", 0.6612, 0.3319, 0.5951], ["Si", 0.8349, 0.6624, 0.5974], ["Si", 0.8295, 0.1683, 0.5924], ["C", 0.1665, 0.6707, 0.5824], ["C", 0.3359, 0.0034, 0.5834], ["C", 0.1639, 0.1667, 0.5825], ["C", 0.3322, 0.4994, 0.5846], ["C", 0.4994, 0.8332, 0.5809], ["C", 0.4968, 0.3352, 0.5826], ["C", 0.6675, 0.6641, 0.5842], ["C", 0.8307, 0.9998, 0.5815], ["C", 0.6633, 0.1663, 0.5813], ["C", 0.8311, 0.4993, 0.5817], ["C", 0.9984, 0.8356, 0.5845], ["C", 0.9993, 0.3352, 0.5813], ["Si", 0.1669, 0.6679, 0.5412], ["Si", 0.3339, 0.0008, 0.5418], ["Si", 0.1663, 0.1666, 0.5415], ["Si", 0.3334, 0.4993, 0.5421], ["Si", 0.4998, 0.8335, 0.5405], ["Si", 0.499, 0.3341, 0.5418], ["Si", 0.6667, 0.6651, 0.542], ["Si", 0.8331, 0.9997, 0.5407], ["Si", 0.6655, 0.1663, 0.5406], ["Si", 0.8326, 0.5002, 0.541], ["Si", 0.9995, 0.8338, 0.542], ["Si", 0.0003, 0.3339, 0.5406], ["C", 0.1667, 0.5, 0.5278], ["C", 0.3333, 0.8333, 0.5278], ["C", 0.1667, 1.0, 0.5278], ["C", 0.3333, 0.3333, 0.5278], ["C", 0.5, 0.6667, 0.5278], ["C", 0.5, 0.1667, 0.5278], ["C", 0.6667, 0.5, 0.5278], ["C", 0.8333, 0.8333, 0.5278], ["C", 0.6667, 1.0, 0.5278], ["C", 0.8333, 0.3333, 0.5278], ["C", 0.0, 0.6667, 0.5278], ["C", 0.0, 0.1667, 0.5278], ["Si", 0.1667, 0.5, 0.4866], ["Si", 0.3333, 0.8333, 0.4866], ["Si", 0.1667, 1.0, 0.4866], ["Si", 0.3333, 0.3333, 0.4866], ["Si", 0.5, 0.6667, 0.4866], ["Si", 0.5, 0.1667, 0.4866], ["Si", 0.6667, 0.5, 0.4866], ["Si", 0.8333, 0.8333, 0.4866], ["Si", 0.6667, 1.0, 0.4866], ["Si", 0.8333, 0.3333, 0.4866], ["Si", 0.0, 0.6667, 0.4866], ["Si", 0.0, 0.1667, 0.4866], ["C", 0.1667, 0.6667, 0.4729], ["C", 0.3333, 0.0, 0.4729], ["C", 0.1667, 0.1667, 0.4729], ["C", 0.3333, 0.5, 0.4729], ["C", 0.5, 0.8333, 0.4729], ["C", 0.5, 0.3333, 0.4729], ["C", 0.6667, 0.6667, 0.4729], ["C", 0.8333, 0.0, 0.4729], ["C", 0.6667, 0.1667, 0.4729], ["C", 0.8333, 0.5, 0.4729], ["C", 0.0, 0.8333, 0.4729], ["C", 0.0, 0.3333, 0.4729], ["Si", 0.1667, 0.6667, 0.4318], ["Si", 0.3333, 0.0, 0.4318], ["Si", 0.1667, 0.1667, 0.4318], ["Si", 0.3333, 0.5, 0.4318], ["Si", 0.5, 0.8333, 0.4318], ["Si", 0.5, 0.3333, 0.4318], ["Si", 0.6667, 0.6667, 0.4318], ["Si", 0.8333, 0.0, 0.4318], ["Si", 0.6667, 0.1667, 0.4318], ["Si", 0.8333, 0.5, 0.4318], ["Si", 0.0, 0.8333, 0.4318], ["Si", 0.0, 0.3333, 0.4318], ["C", 1.0, 0.5, 0.4183], ["C", 0.1667, 0.8333, 0.4183], ["C", 0.0, 0.0, 0.4183], ["C", 0.1667, 0.3333, 0.4183], ["C", 0.3333, 0.6667, 0.4183], ["C", 0.3333, 0.1667, 0.4183], ["C", 0.5, 0.5, 0.4183], ["C", 0.6667, 0.8333, 0.4183], ["C", 0.5, 1.0, 0.4183], ["C", 0.6667, 0.3333, 0.4183], ["C", 0.8333, 0.6667, 0.4183], ["C", 0.8333, 0.1667, 0.4183], ["Si", 1.0, 0.5, 0.3771], ["Si", 0.1667, 0.8333, 0.3771], ["Si", 0.0, 0.0, 0.3771], ["Si", 0.1667, 0.3333, 0.3771], ["Si", 0.3333, 0.6667, 0.3771], ["Si", 0.3333, 0.1667, 0.3771], ["Si", 0.5, 0.5, 0.3771], ["Si", 0.6667, 0.8333, 0.3771], ["Si", 0.5, 1.0, 0.3771], ["Si", 0.6667, 0.3333, 0.3771], ["Si", 0.8333, 0.6667, 0.3771], ["Si", 0.8333, 0.1667, 0.3771], ["C", 0.1667, 0.6667, 0.3633], ["C", 0.3333, 0.0, 0.3633], ["C", 0.1667, 0.1667, 0.3633], ["C", 0.3333, 0.5, 0.3633], ["C", 0.5, 0.8333, 0.3633], ["C", 0.5, 0.3333, 0.3633], ["C", 0.6667, 0.6667, 0.3633], ["C", 0.8333, 0.0, 0.3633], ["C", 0.6667, 0.1667, 0.3633], ["C", 0.8333, 0.5, 0.3633], ["C", 0.0, 0.8333, 0.3633], ["C", 0.0, 0.3333, 0.3633], ["H", 0.1667, 0.6667, 0.3401], ["H", 0.3333, 0.0, 0.3401], ["H", 0.1667, 0.1667, 0.3401], ["H", 0.3333, 0.5, 0.3401], ["H", 0.5, 0.8333, 0.3401], ["H", 0.5, 0.3333, 0.3401], ["H", 0.6667, 0.6667, 0.3401], ["H", 0.8333, 0.0, 0.3401], ["H", 0.6667, 0.1667, 0.3401], ["H", 0.8333, 0.5, 0.3401], ["H", 0.0, 0.8333, 0.3401], ["H", 0.0, 0.3333, 0.3401], ["Si", 0.0032, 0.5058, 0.0018], ["Si", 0.1672, 0.8384, 0.9967], ["Si", 0.0075, 0.0081, 0.9989], ["Si", 0.1675, 0.338, 0.0029], ["Si", 0.3375, 0.6727, 0.0002], ["Si", 0.335, 0.172, 0.0006], ["Si", 0.5034, 0.5051, 0.9983], ["Si", 0.666, 0.8365, 0.9997], ["Si", 0.5016, 0.0016, 0.0004], ["Si", 0.6706, 0.339, 0.0012], ["Si", 0.8358, 0.6743, 0.9973], ["Si", 0.836, 0.1735, 0.0001], ["C", 0.1697, 0.673, 0.0127], ["C", 0.3344, 0.0033, 0.0125], ["C", 0.1686, 0.1701, 0.0152], ["C", 0.3367, 0.5051, 0.0134], ["C", 0.5024, 0.8372, 0.0151], ["C", 0.5031, 0.3376, 0.0132], ["C", 0.6693, 0.6714, 0.0128], ["C", 0.8371, 0.0051, 0.0115], ["C", 0.6682, 0.1702, 0.0137], ["C", 0.8355, 0.5074, 0.0138], ["C", 0.0018, 0.8389, 0.0122], ["C", 0.0004, 0.3373, 0.015], ["Si", 0.1674, 0.6684, 0.0544], ["Si", 0.333, 0.0, 0.0542], ["Si", 0.1666, 0.1664, 0.0554], ["Si", 0.3346, 0.5014, 0.0547], ["Si", 0.5003, 0.8336, 0.0552], ["Si", 0.5006, 0.3342, 0.0546], ["Si", 0.6672, 0.6674, 0.0541], ["Si", 0.8342, 0.0008, 0.0541], ["Si", 0.6668, 0.1671, 0.0549], ["Si", 0.8335, 0.5019, 0.0548], ["Si", 0.0002, 0.8343, 0.0539], ["Si", 0.9997, 0.3337, 0.0555], ["C", 0.1667, 0.5, 0.0683], ["C", 0.3333, 0.8333, 0.0683], ["C", 0.1667, 1.0, 0.0683], ["C", 0.3333, 0.3333, 0.0683], ["C", 0.5, 0.6667, 0.0683], ["C", 0.5, 0.1667, 0.0683], ["C", 0.6667, 0.5, 0.0683], ["C", 0.8333, 0.8333, 0.0683], ["C", 0.6667, 1.0, 0.0683], ["C", 0.8333, 0.3333, 0.0683], ["C", 0.0, 0.6667, 0.0683], ["C", 0.0, 0.1667, 0.0683], ["Si", 0.1667, 0.5, 0.1095], ["Si", 0.3333, 0.8333, 0.1095], ["Si", 0.1667, 1.0, 0.1095], ["Si", 0.3333, 0.3333, 0.1095], ["Si", 0.5, 0.6667, 0.1095], ["Si", 0.5, 0.1667, 0.1095], ["Si", 0.6667, 0.5, 0.1095], ["Si", 0.8333, 0.8333, 0.1095], ["Si", 0.6667, 1.0, 0.1095], ["Si", 0.8333, 0.3333, 0.1095], ["Si", 0.0, 0.6667, 0.1095], ["Si", 0.0, 0.1667, 0.1095], ["C", 0.1667, 0.6667, 0.1233], ["C", 0.3333, 0.0, 0.1233], ["C", 0.1667, 0.1667, 0.1233], ["C", 0.3333, 0.5, 0.1233], ["C", 0.5, 0.8333, 0.1233], ["C", 0.5, 0.3333, 0.1233], ["C", 0.6667, 0.6667, 0.1233], ["C", 0.8333, 0.0, 0.1233], ["C", 0.6667, 0.1667, 0.1233], ["C", 0.8333, 0.5, 0.1233], ["C", 0.0, 0.8333, 0.1233], ["C", 0.0, 0.3333, 0.1233], ["Si", 0.1667, 0.6667, 0.1643], ["Si", 0.3333, 0.0, 0.1643], ["Si", 0.1667, 0.1667, 0.1643], ["Si", 0.3333, 0.5, 0.1643], ["Si", 0.5, 0.8333, 0.1643], ["Si", 0.5, 0.3333, 0.1643], ["Si", 0.6667, 0.6667, 0.1643], ["Si", 0.8333, 0.0, 0.1643], ["Si", 0.6667, 0.1667, 0.1643], ["Si", 0.8333, 0.5, 0.1643], ["Si", 0.0, 0.8333, 0.1643], ["Si", 0.0, 0.3333, 0.1643], ["C", 1.0, 0.5, 0.1779], ["C", 0.1667, 0.8333, 0.1779], ["C", 0.0, 0.0, 0.1779], ["C", 0.1667, 0.3333, 0.1779], ["C", 0.3333, 0.6667, 0.1779], ["C", 0.3333, 0.1667, 0.1779], ["C", 0.5, 0.5, 0.1779], ["C", 0.6667, 0.8333, 0.1779], ["C", 0.5, 1.0, 0.1779], ["C", 0.6667, 0.3333, 0.1779], ["C", 0.8333, 0.6667, 0.1779], ["C", 0.8333, 0.1667, 0.1779], ["Si", 1.0, 0.5, 0.2191], ["Si", 0.1667, 0.8333, 0.2191], ["Si", 0.0, 0.0, 0.2191], ["Si", 0.1667, 0.3333, 0.2191], ["Si", 0.3333, 0.6667, 0.2191], ["Si", 0.3333, 0.1667, 0.2191], ["Si", 0.5, 0.5, 0.2191], ["Si", 0.6667, 0.8333, 0.2191], ["Si", 0.5, 1.0, 0.2191], ["Si", 0.6667, 0.3333, 0.2191], ["Si", 0.8333, 0.6667, 0.2191], ["Si", 0.8333, 0.1667, 0.2191], ["C", 0.1667, 0.6667, 0.2328], ["C", 0.3333, 0.0, 0.2328], ["C", 0.1667, 0.1667, 0.2328], ["C", 0.3333, 0.5, 0.2328], ["C", 0.5, 0.8333, 0.2328], ["C", 0.5, 0.3333, 0.2328], ["C", 0.6667, 0.6667, 0.2328], ["C", 0.8333, 0.0, 0.2328], ["C", 0.6667, 0.1667, 0.2328], ["C", 0.8333, 0.5, 0.2328], ["C", 0.0, 0.8333, 0.2328], ["C", 0.0, 0.3333, 0.2328], ["H", 0.1667, 0.6667, 0.2561], ["H", 0.3333, 0.0, 0.2561], ["H", 0.1667, 0.1667, 0.2561], ["H", 0.3333, 0.5, 0.2561], ["H", 0.5, 0.8333, 0.2561], ["H", 0.5, 0.3333, 0.2561], ["H", 0.6667, 0.6667, 0.2561], ["H", 0.8333, 0.0, 0.2561], ["H", 0.6667, 0.1667, 0.2561], ["H", 0.8333, 0.5, 0.2561], ["H", 0.0, 0.8333, 0.2561], ["H", 0.0, 0.3333, 0.2561], ["Si", 0.0549, 0.7097, 0.7743], ["Si", 0.6138, 0.8911, 0.7081], ["O", 0.6556, 0.3199, 0.6296], ["O", 0.2121, 0.2529, 0.9199], ["O", 0.6469, 0.8403, 0.9642], ["O", 0.6939, 0.4114, 0.7312], ["O", 0.58, 0.4803, 0.8344], ["O", 0.2922, 0.5062, 0.7456], ["O", 0.837, 0.6785, 0.9616], ["O", 0.1932, 0.4981, 0.8564], ["O", 0.8408, 0.8911, 0.7626], ["Ho", 0.0113, 0.8224, 0.9272], ["O", 0.5354, 0.9543, 0.8085], ["Si", 0.0322, 0.2507, 0.7062], ["O", 0.1049, 0.6495, 0.9044], ["O", 0.6695, 0.2711, 0.8238], ["Ho", 0.7334, 0.7184, 0.7951], ["O", 0.4542, 0.7438, 0.8523], ["O", 0.7528, 0.8778, 0.6986], ["O", 0.3238, 0.9012, 0.6813], ["O", 0.3186, 0.1839, 0.9652], ["O", 0.0318, 0.7569, 0.7418], ["Si", 0.5508, 0.8232, 0.8241], ["O", 0.6767, 0.9885, 0.7413], ["O", 0.4826, 0.188, 0.6874], ["O", 0.6602, 0.4589, 0.7856], ["O", 0.0616, 0.6844, 0.6742], ["Ho", 0.774, 0.1421, 0.8199], ["O", 0.1792, 0.1023, 0.7745], ["O", 0.4903, 0.8316, 0.9169], ["Ho", 0.6664, 0.6733, 0.6707], ["O", 0.5055, 0.9846, 0.965], ["O", 0.5873, 0.5905, 0.75], ["O", 0.0359, 0.997, 0.8945], ["O", 0.964, 0.7522, 0.7974], ["O", 0.1298, 0.3112, 0.632], ["O", 0.4758, 0.5232, 0.6989], ["O", 0.4026, 0.9974, 0.7359], ["O", 0.989, 0.4876, 0.9663], ["Si", 0.5003, 0.8275, 0.644], ["Ho", 0.0875, 0.3887, 0.7721], ["O", 0.8445, 0.6453, 0.6343], ["O", 0.8784, 0.1601, 0.7778], ["Si", 0.9783, 0.1741, 0.6442], ["O", 0.1731, 0.8542, 0.632], ["Ho", 0.6462, 0.4854, 0.9313], ["O", 0.8375, 0.4382, 0.675], ["O", 0.6455, 0.8256, 0.63], ["O", 0.8281, 0.6733, 0.6969], ["O", 0.9296, 0.4385, 0.8675], ["Ho", 0.4317, 0.8625, 0.7659], ["Si", 0.5938, 0.4371, 0.7524], ["O", 0.8365, 0.1724, 0.6285], ["Si", 0.1685, 0.8601, 0.6675], ["Si", 0.1823, 0.1976, 0.9526], ["O", 0.3951, 0.502, 0.8904], ["Ho", 0.3833, 0.4974, 0.8371], ["O", 0.9847, 0.211, 0.8651], ["O", 0.8488, 0.6111, 0.9024], ["O", 0.9969, 0.5095, 0.6294], ["O", 0.9254, 0.1892, 0.6765], ["Si", 0.3167, 0.2573, 0.7814], ["O", 0.1588, 0.3219, 0.9677], ["O", 0.966, 0.1091, 0.7286], ["Ho", 0.3679, 0.3058, 0.6708], ["O", 0.4224, 0.3154, 0.7528], ["Si", 0.9395, 0.5262, 0.8972], ["O", 0.2506, 0.2467, 0.8666], ["Si", 0.5869, 0.3548, 0.8156], ["O", 0.0099, 0.543, 0.7686], ["O", 0.5213, 0.9848, 0.6319], ["O", 0.9863, 0.3491, 0.8186], ["O", 0.038, 0.0365, 0.962], ["O", 0.0511, 0.0306, 0.8375], ["Ho", 0.3205, 0.663, 0.8926], ["O", 0.1824, 0.2779, 0.694], ["O", 0.1123, 0.958, 0.6819], ["O", 0.1568, 0.841, 0.9619], ["O", 0.2215, 0.8087, 0.7861], ["O", 0.3589, 0.6949, 0.9647], ["Si", 0.8477, 0.3485, 0.9526], ["O", 0.6967, 0.3466, 0.9645], ["Si", 0.9286, 0.5713, 0.6532], ["Si", 0.0279, 0.3771, 0.8525], ["O", 0.9789, 0.0295, 0.6323], ["O", 0.414, 0.2283, 0.8065], ["O", 0.3512, 0.6972, 0.6305], ["O", 0.4829, 0.3222, 0.9048], ["O", 0.7265, 0.8942, 0.8254], ["Si", 0.4377, 0.0332, 0.7024], ["O", 0.3231, 0.1774, 0.632], ["O", 0.0036, 0.3672, 0.7226], ["O", 0.8373, 0.2, 0.9642], ["O", 0.4993, 0.6898, 0.8003], ["O", 0.5168, 0.7901, 0.6765], ["Si", 0.0726, 0.1116, 0.8682], ["O", 0.8494, 0.381, 0.9188], ["O", 0.4874, 0.7524, 0.7284], ["O", 0.5916, 0.0286, 0.6955], ["Ho", 0.9165, 0.5364, 0.7194], ["Si", 0.8368, 0.036, 0.7539], ["Si", 0.3438, 0.3322, 0.8963], ["O", 0.2699, 0.3659, 0.7966], ["Ho", 0.1627, 0.9702, 0.8097], ["O", 0.5052, 0.4991, 0.6355], ["Si", 0.5027, 0.8407, 0.9509], ["Ho", 0.9546, 0.8823, 0.7171], ["O", 0.5124, 0.503, 0.9635], ["Si", 0.4456, 0.5783, 0.7301], ["Ho", 0.6936, 0.2161, 0.6641]]}, "structure_after_r2scan": {"lattice_angstrom": [[9.228, 5.328, 0.0], [-9.228, 5.328, 0.0], [0.0, 0.0, 45.969]], "sites_fractional": [["Si", 0.9941, 0.5018, 0.5965], ["Si", 0.1684, 0.8354, 0.5975], ["Si", 0.9973, 0.0008, 0.5962], ["Si", 0.1611, 0.3294, 0.5961], ["Si", 0.3308, 0.6663, 0.5953], ["Si", 0.3309, 0.1663, 0.5975], ["Si", 0.4972, 0.4939, 0.5989], ["Si", 0.6642, 0.8293, 0.5939], ["Si", 0.5015, 0.9967, 0.5956], ["Si", 0.6609, 0.3301, 0.5962], ["Si", 0.8329, 0.6596, 0.5972], ["Si", 0.8308, 0.1662, 0.5931], ["C", 0.1645, 0.6669, 0.5831], ["C", 0.3348, 0.9998, 0.5836], ["C", 0.1638, 0.1648, 0.5824], ["C", 0.3308, 0.4973, 0.5844], ["C", 0.4984, 0.8307, 0.581], ["C", 0.4963, 0.3317, 0.5826], ["C", 0.6659, 0.6621, 0.5838], ["C", 0.8305, 0.9975, 0.5816], ["C", 0.6639, 0.1644, 0.5821], ["C", 0.8285, 0.4963, 0.5818], ["C", 0.9986, 0.8324, 0.5845], ["C", 0.9983, 0.3355, 0.5823], ["Si", 0.1662, 0.6668, 0.5417], ["Si", 0.3339, 0.0001, 0.5419], ["Si", 0.1664, 0.1663, 0.5415], ["Si", 0.3329, 0.4988, 0.5421], ["Si", 0.4995, 0.8331, 0.5406], ["Si", 0.4993, 0.3334, 0.5418], ["Si", 0.6665, 0.6647, 0.5419], ["Si", 0.833, 0.9993, 0.5408], ["Si", 0.6657, 0.1662, 0.541], ["Si", 0.8321, 0.4993, 0.5413], ["Si", 0.9998, 0.8332, 0.5421], ["Si", 0.0001, 0.3345, 0.5412], ["C", 0.1667, 0.5, 0.5278], ["C", 0.3333, 0.8333, 0.5278], ["C", 0.1667, 1.0, 0.5278], ["C", 0.3333, 0.3333, 0.5278], ["C", 0.5, 0.6667, 0.5278], ["C", 0.5, 0.1667, 0.5278], ["C", 0.6667, 0.5, 0.5278], ["C", 0.8333, 0.8333, 0.5278], ["C", 0.6667, 1.0, 0.5278], ["C", 0.8333, 0.3333, 0.5278], ["C", 0.0, 0.6667, 0.5278], ["C", 0.0, 0.1667, 0.5278], ["Si", 0.1667, 0.5, 0.4866], ["Si", 0.3333, 0.8333, 0.4866], ["Si", 0.1667, 1.0, 0.4866], ["Si", 0.3333, 0.3333, 0.4866], ["Si", 0.5, 0.6667, 0.4866], ["Si", 0.5, 0.1667, 0.4866], ["Si", 0.6667, 0.5, 0.4866], ["Si", 0.8333, 0.8333, 0.4866], ["Si", 0.6667, 1.0, 0.4866], ["Si", 0.8333, 0.3333, 0.4866], ["Si", 0.0, 0.6667, 0.4866], ["Si", 0.0, 0.1667, 0.4866], ["C", 0.1667, 0.6667, 0.4729], ["C", 0.3333, 0.0, 0.4729], ["C", 0.1667, 0.1667, 0.4729], ["C", 0.3333, 0.5, 0.4729], ["C", 0.5, 0.8333, 0.4729], ["C", 0.5, 0.3333, 0.4729], ["C", 0.6667, 0.6667, 0.4729], ["C", 0.8333, 0.0, 0.4729], ["C", 0.6667, 0.1667, 0.4729], ["C", 0.8333, 0.5, 0.4729], ["C", 0.0, 0.8333, 0.4729], ["C", 0.0, 0.3333, 0.4729], ["Si", 0.1667, 0.6667, 0.4318], ["Si", 0.3333, 0.0, 0.4318], ["Si", 0.1667, 0.1667, 0.4318], ["Si", 0.3333, 0.5, 0.4318], ["Si", 0.5, 0.8333, 0.4318], ["Si", 0.5, 0.3333, 0.4318], ["Si", 0.6667, 0.6667, 0.4318], ["Si", 0.8333, 0.0, 0.4318], ["Si", 0.6667, 0.1667, 0.4318], ["Si", 0.8333, 0.5, 0.4318], ["Si", 0.0, 0.8333, 0.4318], ["Si", 0.0, 0.3333, 0.4318], ["C", 1.0, 0.5, 0.4183], ["C", 0.1667, 0.8333, 0.4183], ["C", 0.0, 0.0, 0.4183], ["C", 0.1667, 0.3333, 0.4183], ["C", 0.3333, 0.6667, 0.4183], ["C", 0.3333, 0.1667, 0.4183], ["C", 0.5, 0.5, 0.4183], ["C", 0.6667, 0.8333, 0.4183], ["C", 0.5, 1.0, 0.4183], ["C", 0.6667, 0.3333, 0.4183], ["C", 0.8333, 0.6667, 0.4183], ["C", 0.8333, 0.1667, 0.4183], ["Si", 1.0, 0.5, 0.3771], ["Si", 0.1667, 0.8333, 0.3771], ["Si", 0.0, 0.0, 0.3771], ["Si", 0.1667, 0.3333, 0.3771], ["Si", 0.3333, 0.6667, 0.3771], ["Si", 0.3333, 0.1667, 0.3771], ["Si", 0.5, 0.5, 0.3771], ["Si", 0.6667, 0.8333, 0.3771], ["Si", 0.5, 1.0, 0.3771], ["Si", 0.6667, 0.3333, 0.3771], ["Si", 0.8333, 0.6667, 0.3771], ["Si", 0.8333, 0.1667, 0.3771], ["C", 0.1667, 0.6667, 0.3633], ["C", 0.3333, 0.0, 0.3633], ["C", 0.1667, 0.1667, 0.3633], ["C", 0.3333, 0.5, 0.3633], ["C", 0.5, 0.8333, 0.3633], ["C", 0.5, 0.3333, 0.3633], ["C", 0.6667, 0.6667, 0.3633], ["C", 0.8333, 0.0, 0.3633], ["C", 0.6667, 0.1667, 0.3633], ["C", 0.8333, 0.5, 0.3633], ["C", 0.0, 0.8333, 0.3633], ["C", 0.0, 0.3333, 0.3633], ["H", 0.1667, 0.6667, 0.3401], ["H", 0.3333, 0.0, 0.3401], ["H", 0.1667, 0.1667, 0.3401], ["H", 0.3333, 0.5, 0.3401], ["H", 0.5, 0.8333, 0.3401], ["H", 0.5, 0.3333, 0.3401], ["H", 0.6667, 0.6667, 0.3401], ["H", 0.8333, 0.0, 0.3401], ["H", 0.6667, 0.1667, 0.3401], ["H", 0.8333, 0.5, 0.3401], ["H", 0.0, 0.8333, 0.3401], ["H", 0.0, 0.3333, 0.3401], ["Si", 0.0023, 0.5016, 0.0015], ["Si", 0.1669, 0.8344, 0.9973], ["Si", 0.0059, 0.004, 0.9995], ["Si", 0.1672, 0.3345, 0.0025], ["Si", 0.3371, 0.6693, 0.0002], ["Si", 0.3345, 0.1683, 0.001], ["Si", 0.5039, 0.5013, 0.9979], ["Si", 0.6651, 0.8337, 0.9998], ["Si", 0.5006, 0.9981, 0.0002], ["Si", 0.6711, 0.3353, 0.0008], ["Si", 0.8345, 0.6705, 0.9976], ["Si", 0.8353, 0.1687, 0.0008], ["C", 0.169, 0.669, 0.0127], ["C", 0.3342, 0.0003, 0.0126], ["C", 0.168, 0.1675, 0.0152], ["C", 0.3365, 0.5017, 0.013], ["C", 0.5015, 0.8344, 0.0151], ["C", 0.5036, 0.3345, 0.013], ["C", 0.6684, 0.6686, 0.0126], ["C", 0.8361, 0.0012, 0.012], ["C", 0.6672, 0.1668, 0.0136], ["C", 0.8352, 0.5042, 0.0135], ["C", 0.0011, 0.8353, 0.0123], ["C", 0.0008, 0.3345, 0.015], ["Si", 0.1671, 0.6674, 0.0543], ["Si", 0.3331, 0.9995, 0.0542], ["Si", 0.1665, 0.1661, 0.0554], ["Si", 0.3346, 0.5008, 0.0544], ["Si", 0.5001, 0.8332, 0.0551], ["Si", 0.5009, 0.3337, 0.0545], ["Si", 0.6669, 0.6669, 0.054], ["Si", 0.8339, 0.9999, 0.0543], ["Si", 0.6663, 0.1664, 0.0548], ["Si", 0.8334, 0.5013, 0.0546], ["Si", 0.9999, 0.8335, 0.0539], ["Si", 1.0, 0.3334, 0.0554], ["C", 0.1667, 0.5, 0.0683], ["C", 0.3333, 0.8333, 0.0683], ["C", 0.1667, 1.0, 0.0683], ["C", 0.3333, 0.3333, 0.0683], ["C", 0.5, 0.6667, 0.0683], ["C", 0.5, 0.1667, 0.0683], ["C", 0.6667, 0.5, 0.0683], ["C", 0.8333, 0.8333, 0.0683], ["C", 0.6667, 1.0, 0.0683], ["C", 0.8333, 0.3333, 0.0683], ["C", 0.0, 0.6667, 0.0683], ["C", 0.0, 0.1667, 0.0683], ["Si", 0.1667, 0.5, 0.1095], ["Si", 0.3333, 0.8333, 0.1095], ["Si", 0.1667, 1.0, 0.1095], ["Si", 0.3333, 0.3333, 0.1095], ["Si", 0.5, 0.6667, 0.1095], ["Si", 0.5, 0.1667, 0.1095], ["Si", 0.6667, 0.5, 0.1095], ["Si", 0.8333, 0.8333, 0.1095], ["Si", 0.6667, 1.0, 0.1095], ["Si", 0.8333, 0.3333, 0.1095], ["Si", 0.0, 0.6667, 0.1095], ["Si", 0.0, 0.1667, 0.1095], ["C", 0.1667, 0.6667, 0.1233], ["C", 0.3333, 0.0, 0.1233], ["C", 0.1667, 0.1667, 0.1233], ["C", 0.3333, 0.5, 0.1233], ["C", 0.5, 0.8333, 0.1233], ["C", 0.5, 0.3333, 0.1233], ["C", 0.6667, 0.6667, 0.1233], ["C", 0.8333, 0.0, 0.1233], ["C", 0.6667, 0.1667, 0.1233], ["C", 0.8333, 0.5, 0.1233], ["C", 0.0, 0.8333, 0.1233], ["C", 0.0, 0.3333, 0.1233], ["Si", 0.1667, 0.6667, 0.1643], ["Si", 0.3333, 0.0, 0.1643], ["Si", 0.1667, 0.1667, 0.1643], ["Si", 0.3333, 0.5, 0.1643], ["Si", 0.5, 0.8333, 0.1643], ["Si", 0.5, 0.3333, 0.1643], ["Si", 0.6667, 0.6667, 0.1643], ["Si", 0.8333, 0.0, 0.1643], ["Si", 0.6667, 0.1667, 0.1643], ["Si", 0.8333, 0.5, 0.1643], ["Si", 0.0, 0.8333, 0.1643], ["Si", 0.0, 0.3333, 0.1643], ["C", 1.0, 0.5, 0.1779], ["C", 0.1667, 0.8333, 0.1779], ["C", 0.0, 0.0, 0.1779], ["C", 0.1667, 0.3333, 0.1779], ["C", 0.3333, 0.6667, 0.1779], ["C", 0.3333, 0.1667, 0.1779], ["C", 0.5, 0.5, 0.1779], ["C", 0.6667, 0.8333, 0.1779], ["C", 0.5, 1.0, 0.1779], ["C", 0.6667, 0.3333, 0.1779], ["C", 0.8333, 0.6667, 0.1779], ["C", 0.8333, 0.1667, 0.1779], ["Si", 1.0, 0.5, 0.2191], ["Si", 0.1667, 0.8333, 0.2191], ["Si", 0.0, 0.0, 0.2191], ["Si", 0.1667, 0.3333, 0.2191], ["Si", 0.3333, 0.6667, 0.2191], ["Si", 0.3333, 0.1667, 0.2191], ["Si", 0.5, 0.5, 0.2191], ["Si", 0.6667, 0.8333, 0.2191], ["Si", 0.5, 1.0, 0.2191], ["Si", 0.6667, 0.3333, 0.2191], ["Si", 0.8333, 0.6667, 0.2191], ["Si", 0.8333, 0.1667, 0.2191], ["C", 0.1667, 0.6667, 0.2328], ["C", 0.3333, 0.0, 0.2328], ["C", 0.1667, 0.1667, 0.2328], ["C", 0.3333, 0.5, 0.2328], ["C", 0.5, 0.8333, 0.2328], ["C", 0.5, 0.3333, 0.2328], ["C", 0.6667, 0.6667, 0.2328], ["C", 0.8333, 0.0, 0.2328], ["C", 0.6667, 0.1667, 0.2328], ["C", 0.8333, 0.5, 0.2328], ["C", 0.0, 0.8333, 0.2328], ["C", 0.0, 0.3333, 0.2328], ["H", 0.1667, 0.6667, 0.2561], ["H", 0.3333, 0.0, 0.2561], ["H", 0.1667, 0.1667, 0.2561], ["H", 0.3333, 0.5, 0.2561], ["H", 0.5, 0.8333, 0.2561], ["H", 0.5, 0.3333, 0.2561], ["H", 0.6667, 0.6667, 0.2561], ["H", 0.8333, 0.0, 0.2561], ["H", 0.6667, 0.1667, 0.2561], ["H", 0.8333, 0.5, 0.2561], ["H", 0.0, 0.8333, 0.2561], ["H", 0.0, 0.3333, 0.2561], ["Si", 0.0677, 0.6799, 0.7732], ["Si", 0.6247, 0.8712, 0.7072], ["O", 0.6527, 0.3165, 0.631], ["O", 0.212, 0.2366, 0.9198], ["O", 0.6461, 0.8373, 0.9643], ["O", 0.7218, 0.3949, 0.735], ["O", 0.5734, 0.4063, 0.8405], ["O", 0.3133, 0.4828, 0.7467], ["O", 0.8348, 0.6731, 0.9616], ["O", 0.2112, 0.4642, 0.8569], ["O", 0.8499, 0.857, 0.7606], ["Ho", 0.0094, 0.8067, 0.9291], ["O", 0.5511, 0.9098, 0.8072], ["Si", 0.0466, 0.2182, 0.7063], ["O", 0.1247, 0.6079, 0.9037], ["O", 0.6818, 0.2253, 0.8209], ["Ho", 0.7574, 0.6965, 0.7944], ["O", 0.4755, 0.7128, 0.8532], ["O", 0.7558, 0.8431, 0.6976], ["O", 0.3393, 0.8902, 0.6801], ["O", 0.316, 0.1761, 0.9657], ["O", 0.0195, 0.7082, 0.7409], ["Si", 0.5705, 0.785, 0.8245], ["O", 0.6956, 0.9689, 0.74], ["O", 0.4957, 0.1748, 0.6875], ["O", 0.6618, 0.4318, 0.7889], ["O", 0.0752, 0.6704, 0.676], ["Ho", 0.7969, 0.1077, 0.8197], ["O", 0.1887, 0.0749, 0.7744], ["O", 0.4895, 0.8198, 0.9165], ["Ho", 0.6609, 0.6582, 0.6655], ["O", 0.503, 0.9788, 0.9647], ["O", 0.6062, 0.566, 0.7495], ["O", 0.0437, 0.9732, 0.8954], ["O", 0.9828, 0.7242, 0.7974], ["O", 0.131, 0.3066, 0.6321], ["O", 0.493, 0.5097, 0.6981], ["O", 0.4198, 0.9815, 0.7352], ["O", 0.9863, 0.4798, 0.966], ["Si", 0.4996, 0.8217, 0.6445], ["Ho", 0.1095, 0.358, 0.7737], ["O", 0.834, 0.6435, 0.6337], ["O", 0.9001, 0.1271, 0.7775], ["Si", 0.9842, 0.1658, 0.6442], ["O", 0.1755, 0.846, 0.6327], ["Ho", 0.6481, 0.4751, 0.9313], ["O", 0.851, 0.415, 0.677], ["O", 0.6444, 0.8197, 0.6301], ["O", 0.8354, 0.6361, 0.6858], ["O", 0.9444, 0.4113, 0.8669], ["Ho", 0.4493, 0.8479, 0.7646], ["Si", 0.6101, 0.4125, 0.7545], ["O", 0.8409, 0.1661, 0.6294], ["Si", 0.1782, 0.843, 0.668], ["Si", 0.1795, 0.1873, 0.9529], ["O", 0.4187, 0.4772, 0.892], ["Ho", 0.4043, 0.4628, 0.8391], ["O", 0.9968, 0.1801, 0.8642], ["O", 0.8708, 0.5901, 0.904], ["O", 0.9812, 0.516, 0.6312], ["O", 0.9378, 0.17, 0.6774], ["Si", 0.3319, 0.2259, 0.7814], ["O", 0.1588, 0.3151, 0.9671], ["O", 0.9796, 0.0694, 0.7266], ["Ho", 0.3844, 0.2944, 0.6703], ["O", 0.4401, 0.2878, 0.7531], ["Si", 0.9556, 0.4991, 0.8973], ["O", 0.2652, 0.2194, 0.8681], ["Si", 0.5931, 0.3075, 0.8169], ["O", 0.0377, 0.5166, 0.7691], ["O", 0.524, 0.9804, 0.6323], ["O", 0.0031, 0.3185, 0.8184], ["O", 0.0346, 0.0285, 0.9625], ["O", 0.0733, 0.0024, 0.8382], ["Ho", 0.3378, 0.6335, 0.8933], ["O", 0.1999, 0.2579, 0.694], ["O", 0.1208, 0.9373, 0.6841], ["O", 0.1565, 0.8328, 0.9623], ["O", 0.2371, 0.789, 0.7823], ["O", 0.3595, 0.6898, 0.9648], ["Si", 0.8492, 0.3364, 0.9524], ["O", 0.7001, 0.3415, 0.9637], ["Si", 0.9126, 0.5721, 0.6591], ["Si", 0.0438, 0.3495, 0.8526], ["O", 0.9825, 0.0216, 0.632], ["O", 0.4231, 0.1813, 0.8052], ["O", 0.3517, 0.6925, 0.6308], ["O", 0.4857, 0.2887, 0.9096], ["O", 0.7483, 0.8642, 0.825], ["Si", 0.4539, 0.0195, 0.7018], ["O", 0.3226, 0.1689, 0.6321], ["O", 0.0196, 0.3293, 0.7255], ["O", 0.8366, 0.1897, 0.9651], ["O", 0.5276, 0.6426, 0.8039], ["O", 0.5197, 0.7756, 0.6765], ["Si", 0.0874, 0.0849, 0.8685], ["O", 0.8601, 0.3528, 0.9181], ["O", 0.5022, 0.7323, 0.7288], ["O", 0.6083, 0.015, 0.695], ["Ho", 0.9384, 0.4891, 0.721], ["Si", 0.854, 0.0067, 0.7526], ["Si", 0.3535, 0.3038, 0.8984], ["O", 0.2911, 0.336, 0.7978], ["Ho", 0.1806, 0.9441, 0.809], ["O", 0.4992, 0.4899, 0.6347], ["Si", 0.5014, 0.8354, 0.9506], ["Ho", 0.9494, 0.8344, 0.7145], ["O", 0.5167, 0.4954, 0.9631], ["Si", 0.4644, 0.5582, 0.7301], ["Ho", 0.7, 0.2063, 0.6627]]}, "definitions": "The barrier for holes is the channel's valence edge less the insulator's, and that for electrons is the insulator's conduction edge less the channel's. By our own rule, the glass's valence edge passes over one filled level for every 20 anions, which in oxides usually puts it 0.2 to 0.7 eV under the highest, and with nitrogen can put it further. Its conduction edge passes over up to as many empty levels that are spread over fewer than ten atoms.", "run_times": ["r²SCAN and HSE06 on the channel's crystal in our DFT code (8 atoms): 8 s on 16 vCPUs (Intel Xeon).", "melt, quench and vibrations of the glass with PET-MAD, 6 runs (112 atoms): 2,403 to 2,603 s each on 4 vCPUs (AMD EPYC).", "r²SCAN relaxation of the glass in our DFT code, 6 runs (112 atoms): 119 to 552 s each on 16 vCPUs (AMD EPYC, Intel Xeon).", "levels of the glass in our DFT code, once with HSE06 and twice with dielectric-dependent PBE0, 6 runs (112 atoms): 223 to 451 s each on 16 vCPUs (AMD EPYC, Intel Xeon).", "melt and quench of the insulator on the channel with PET-MAD, 10 runs (278 atoms): 1,169 to 2,249 s each on 16 vCPUs (AMD EPYC).", "r²SCAN relaxation of the stack in our DFT code, 10 runs (374 atoms): 228 to 746 s each on 16 vCPUs (Intel Xeon)."]}